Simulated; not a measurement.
{"formula": "SrSb3Se6", "space_group": "P2_1/m", "property": "Mössbauer parameters", "of": {"nucleus": "121Sb"}, "method": {"name": "r²SCAN+rVV10", "program": "dft", "known_error": "In our tests its isomer shifts missed 16 measured ones by 0.5 mm/s on average, and its quadrupole couplings missed 83 measured ones of various elements, three of them Sb's, by 10% in the median."}, "notes": ["The parameters are for atoms at rest. Velocities are for the γ ray of 37.13 keV. The coupling is eQVzz, for the ground level's tabulated quadrupole moment Q of −543 mb (Stone, IAEA, INDC(NDS)-0833, 2021). A site's number counts its element's sites in the structure's order.", "The isomer shift is against InSb, from the density at the nucleus by a straight line that is fitted to the measured shifts of 16 sites. In our tests that line put InSb itself at +0.47 mm/s, and not at zero. How well it ranks similar crystals hasn't been tested.", "Spin–orbit coupling is left out, which can move the gradients at and beside Sb. In our tests it moved some heavy elements' by next to nothing, and Bi's in Bi₂Se₃ by over half."], "values": {"sites": {"Sb1": {"isomer_shift_mm_per_s": -6.1, "quadrupole_coupling_mm_per_s": 3.79, "Vzz_1e21_V_per_m2": -8.65, "asymmetry": 0.35, "Vzz_axis": "at 17° to its shortest bond (to Se)"}, "Sb2": {"isomer_shift_mm_per_s": -5.86, "quadrupole_coupling_mm_per_s": 2.53, "Vzz_1e21_V_per_m2": -5.76, "asymmetry": 0.72, "Vzz_axis": "at 28° to its shortest bond (to Se)"}, "Sb3": {"isomer_shift_mm_per_s": -5.32, "quadrupole_coupling_mm_per_s": 3.57, "Vzz_1e21_V_per_m2": -8.13, "asymmetry": 0.36, "Vzz_axis": "towards a neighbouring Se"}}, "mean_isomer_shift_mm_per_s": -5.76}, "structure": {"cell": {"a": 12.356, "b": 3.996, "c": 12.368, "beta": 113.33}, "sites": [["Sr", "2e", 0.2119, 0.25, 0.0497], ["Sb", "2e", 0.346, 0.25, 0.4644], ["Sb", "2e", 0.6147, 0.25, 0.1509], ["Sb", "2e", 0.9509, 0.25, 0.7181], ["Se", "2e", 0.1327, 0.25, 0.465], ["Se", "2e", 0.2242, 0.25, 0.7878], ["Se", "2e", 0.5657, 0.25, 0.3731], ["Se", "2e", 0.5861, 0.25, 0.9257], ["Se", "2e", 0.7444, 0.25, 0.7325], ["Se", "2e", 0.9851, 0.25, 0.1073]], "relaxed_in": "r²SCAN+rVV10", "starting_structure": "a calculated one from the Alexandria database"}, "ground_state": {"method": "r²SCAN+rVV10", "program": "dft", "energy_above_hull_meV_per_atom": 55, "magnetic_order": "none"}, "notes_on_the_results": {"notes": ["By Löwdin's projections, Sb1's valence shell holds 1.87 s and 2.48 p electrons, of which the p orbital along the axis of Vzz holds 0.86 electrons, and the two across it 0.81 each on average; Sb2's valence shell holds 1.84 s and 2.46 p electrons, of which the p orbital along the axis of Vzz holds 0.85 electrons, and the two across it 0.80 each on average; Sb3's valence shell holds 1.83 s and 2.48 p electrons, of which the p orbital along the axis of Vzz holds 0.85 electrons, and the two across it 0.82 each on average. These counts move charge from anions to cations, so they compare only between sites with like neighbours, and to about 0.03 electron. In our tests an imbalance of under 0.2 electron followed the gradient poorly. In a few test crystals an s electron was worth about −19 mm/s of shift, and a p electron +1."]}, "run_times": {"this_property": ["r²SCAN+rVV10 single point with electric field gradients, 2 runs (20 atoms): 30 s (168 k-points) and 54 s (390 k-points) on 16 vCPUs (AMD EPYC).", "r²SCAN+rVV10 single point (20 atoms, 168 k-points): 47 s on 16 vCPUs (AMD EPYC).", "Together these used 35 vCPU-minutes."]}}